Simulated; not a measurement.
{"formula": "NaLaBr4", "space_group": "P2/c", "property": "orbital make-up of the electronic states", "method": {"name": "r²SCAN+rVV10, with Löwdin's projections of the states", "program": "our DFT code", "known_error": "In our tests on 61 crystals, our DFT code and VASP agreed within 0.05 eV on a centre and 1 point on a share nine times in ten, but another choice of orbitals often changes a share by 10 to 60% of itself, and typically moves a centre by 0.1 eV, or by 0.3 for an early metal's d and 0.7 for a metal's p."}, "notes": ["Our DFT code projects the states on free atoms' orbitals, made orthogonal by Löwdin's method, and our own script averages over energy, so counts and shares are approximate.", "A shell's centre is the mean energy of the middle 80% of its filled states, over all its element's atoms, and its marks are the means around their 10% and 90% points. Its count includes its share of the bonds, so a formally empty shell has one too.", "Energies are from the valence-band top, and states are counted down to −12 eV, or −17 for La 5d and Br 4p. A shell may have gaps between its marks, so its centre is a mean and needn't be a level. Weight in a distant band can pull a mark far out, and the centre too.", "The shares of the highest filled and the lowest empty state are means over any states that are degenerate with them. Those within 0.3 eV can differ, since a flatter band nearby can outweigh that state.", "The rest of the states lies in shells that aren't named, such as most elements' outer s, or in no orbital, as between the atoms. Most metals' empty p shells aren't projected on, so their neighbours' counts and shares take in part of that weight.", "The d shell of La is wide enough to take in part of the neighbours' states, so its weight in the filled states can be too high.", "The f shell of La is empty in the free atom, so its count is mixed in from other states, and its weight in the filled states depends much on the projection.", "r²SCAN puts the empty f levels of La too low, so their share of the lowest empty states can be too high.", "These states are calculated without spin–orbit coupling, which would split Br 4p.", "The remaining notes are on the crystal's structure and ground state.", "The gap of a halide in r²SCAN+rVV10 is typically 25 to 35% too narrow, by our tests."], "values": {"filled_shells": {"La 5d": {"electrons_per_atom": 1.6, "centre_eV": null, "lower_mark_eV": null, "upper_mark_eV": -0.8}, "La 4f": {"electrons_per_atom": 0.2, "centre_eV": -0.88, "lower_mark_eV": -1.7, "upper_mark_eV": -0.4}, "Br 4p": {"electrons_per_atom": 5.5, "centre_eV": -1.17, "lower_mark_eV": -2.2, "upper_mark_eV": -0.3}}, "shares_within_0.3_eV_of_the_valence_band_top_percent": {"Br 4p": 97, "La 5d": 2, "La 4f": 1, "the rest": 1}, "shares_within_0.3_eV_of_the_conduction_band_bottom_percent": {"La 4f": 96, "La 5d": 2, "Br 4p": 1, "the rest": 1}, "shares_of_the_highest_filled_state_percent": {"Br 4p": 98, "La 5d": 1, "La 4f": 1}, "shares_of_the_lowest_empty_state_percent": {"La 4f": 86, "La 5d": 11, "Br 4p": 1, "the rest": 2}}, "structure": {"cell": {"a": 6.821, "b": 8.09, "c": 7.308, "beta": 88.61}, "sites": [["Na", "2e", 0, 0.1458, 0.25], ["La", "2f", 0.5, 0.6766, 0.25], ["Br", "4g", 0.2427, 0.1032, 0.5658], ["Br", "4g", 0.2584, 0.4013, 0.082]], "relaxed_in": "r²SCAN+rVV10", "starting_structure": "a calculated one, made by putting other elements into a structure from the Materials Project or the Crystallography Open Database and relaxing it with the learned potential PET-OMat"}, "ground_state": {"method": "r²SCAN+rVV10", "program": "our DFT code", "energy_above_hull_meV_per_atom": 77, "magnetic_order": "none"}, "notes_on_the_results": {"notes": ["Part of La 5d lies far down, among the s bands, which pull its lower mark down to −12.6 eV, and can pull its centre too, which comes out at −2.72 eV, so neither is given as a value."]}, "run_times": {"this_property": ["Our DFT code, r²SCAN+rVV10 single point with density of states (12 atoms, 48 k-points, 448-point k-mesh for the density of states): 34 s on 16 vCPUs (Intel Xeon)."]}}